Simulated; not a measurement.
{"formula": "Ca3Ce2ZrN6", "space_group": "C2/m", "property": "refractive index and optical absorption", "method": {"name": "r²SCAN by independent particles, moved to HSE06's gap, without excitons, local fields, phonons or spin–orbit coupling", "program": "dft", "known_error": "In our tests on 54 crystals with direct gaps over 1.2 eV, it missed the refractive index measured below the gap by 3% on average, while Abbe numbers were about a quarter too high, and absorption near the edge was often only half the measured."}, "notes": ["r²SCAN misplaces the f levels of Ce, so the transitions from or to them are unreliable.", "The onsets share the error of HSE06's gap. In our three tests on gaps that end in an empty f level, HSE06 without spin–orbit coupling lay 0 to 1.1 eV above the measured optical gap.", "Coordinates of k are in the reciprocal axes of the conventional cell.", "The remaining notes are on the crystal's structure and ground state.", "The gap in r²SCAN is typically 20 to 30% too narrow, by our tests."], "structure": {"cell": {"a": 6.028, "b": 10.447, "c": 6.002, "beta": 109.53}, "sites": [["Ca", "2a", 0, 0, 0], ["Ca", "4g", 0, 0.337, 0], ["Ce", "4h", 0, 0.167, 0.5], ["Zr", "2d", 0, 0.5, 0.5], ["N", "4i", 0.2535, 0, 0.7178], ["N", "8j", 0.2325, 0.3406, 0.7197]], "relaxed_in": "r²SCAN", "starting_structure": "a calculated one from the Alexandria database"}, "values": {"refractive_index_at_long_wavelengths": 2.78, "electronic_permittivity": 7.71, "refractive_index_at_589_nm": 3.29, "refractive_index_at_589_nm_by_polarisation": {"perpendicular to the ab plane": 2.94, "along a": 3.44, "along b": 3.46}, "birefringence_at_long_wavelengths": 0.264, "birefringence_at_589_nm": 0.517, "abbe_number": null, "onset_of_direct_absorption_at_1_per_μm_eV": 2.21, "onset_above_band_gap_eV": 0.0, "onset_of_direct_absorption_at_10_per_μm_eV": 2.47, "direct_absorption_at_589_nm_per_μm": 0, "efficiency_of_an_ideal_solar_cell_0.5_μm_thick_by_direct_absorption_percent": 18.2}, "ground_state": {"method": "r²SCAN", "program": "dft", "energy_above_hull_meV_per_atom": 9, "magnetic_order": "none"}, "notes_on_the_results": {"notes": ["Every transition is moved up by 0.62 eV, which makes the least direct gap 2.21 eV, as in HSE06. That is also its band gap.", "The transition across r²SCAN's least direct gap, at the zone-boundary point k = (0, 1, 0), is weak: its Kane energy 2|p|²/m is 0.86 eV, as a mean over polarisations. The first transition at that point whose mean Kane energy is 1 eV or more lies 0.34 eV higher.", "Some polarisation reaches 1 per μm at 2.21 eV, and at 2.48 eV all of them do, a spread of 0.27 eV. The first polarisation lies along b and the last perpendicular to the ab plane, 90° apart.", "Up to 9 eV, the mean ε₂, smoothed by 0.1 eV, has peaks of 8.1 at 3.1 eV and 7.4 at 4.1 eV.", "The mean index rises by 0.6398 from 656 to 486 nm, for an Abbe number of 3.6, which doesn't count, since the crystal absorbs at or near those wavelengths.", "Sunlight (AM1.5G) offers 10.4 mA/cm² above the band gap of 2.21 eV, of which a film 500 nm thick on a mirror, with no reflection at its front, absorbs 10.3. With only the radiative loss of a perfect absorber with that gap, a film's efficiency would be 18.2%."]}, "run_times": {"this_property": ["HSE06 single point with band energies (12 atoms, 4×4×4 k-mesh, bands at 2 k-points): 77 s on 16 vCPUs (Intel Xeon).", "r²SCAN single point with independent-particle optics (12 atoms, 96 k-points, 24-point k-mesh for the optics, 130 bands, k·p interpolation between the k-points): 61 s on 4 vCPUs (Intel Xeon).", "r²SCAN single point with independent-particle optics (12 atoms, 96 k-points, 1 k-point for the optics, 62 empty bands): 24 s on 4 vCPUs (Intel Xeon).", "Together these used 26 vCPU-minutes."]}}